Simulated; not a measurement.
{"formula": "HfTiCoNi", "space_group": "F-43m", "property": "orbital make-up of the electronic states", "method": {"name": "r²SCAN, with Löwdin's projections of the states", "program": "our DFT code", "known_error": "In our tests on 61 crystals, our DFT code and VASP agreed within 0.05 eV on a centre and 1 point on a share nine times in ten, but another choice of orbitals often changes a share by 10 to 60% of itself, and typically moves a centre by 0.1 eV, or by 0.3 for an early metal's d and 0.7 for a metal's p."}, "notes": ["Our DFT code projects the states on free atoms' orbitals, made orthogonal by Löwdin's method, and our own script averages over energy, so counts and shares are approximate.", "A shell's centre is the mean energy of the middle 80% of its filled states, over all its element's atoms, and its marks are the means around their 10% and 90% points. Its count includes its share of the bonds, so a formally empty shell has one too.", "Energies are from the Fermi level, and states are counted down to −12 eV, or −17 for Hf 5d and Ti 3d. A shell may have gaps between its marks, so its centre is a mean and needn't be a level. Weight in a distant band can pull a mark far out, and the centre too.", "Densities of states are of both spins, and are converged to about 5%, except beside narrow peaks and in dips. Those at the Fermi level are averaged over about 0.1 eV, so beside a steep edge they take in its tail.", "The rest of the states lies in shells that aren't named, such as most elements' outer s, or in no orbital, as between the atoms. Most metals' empty p shells aren't projected on, so their neighbours' counts and shares take in part of that weight.", "These states are calculated without spin–orbit coupling, which would split Hf 5d.", "The remaining notes are on the crystal's structure and ground state.", "r²SCAN puts the magnetic metals Cr, Fe and Co too low in energy beside many of their compounds, so one that has been made can seem unstable, most of all where that element is among its competing phases.", "r²SCAN can give a metal moments that are too large, or that the real one lacks, and can choose the wrong order."], "structure": {"cell": {"a": 6.17}, "sites": [["Hf", "4a", 0, 0, 0], ["Ti", "4b", 0.5, 0.5, 0.5], ["Co", "4c", 0.25, 0.25, 0.25], ["Ni", "4d", 0.75, 0.75, 0.75]], "relaxed_in": "r²SCAN", "starting_structure": "a calculated one from the Alexandria database"}, "values": {"filled_shells": {"Hf 5d": {"electrons_per_atom": 3.3, "centre_eV": -2.64, "lower_mark_eV": -4.5, "upper_mark_eV": -0.5}, "Ti 3d": {"electrons_per_atom": 2.9, "centre_eV": -2.08, "lower_mark_eV": -4.1, "upper_mark_eV": -0.3}, "Co 3d": {"electrons_per_atom": 7.8, "centre_eV": -2.52, "lower_mark_eV": -3.8, "upper_mark_eV": -1.3}, "Ni 3d": {"electrons_per_atom": 8.8, "centre_eV": -2.43, "lower_mark_eV": -3.6, "upper_mark_eV": -1.1}}, "states_at_the_fermi_level_per_eV_per_atom": 0.76, "mean_states_per_eV_per_atom_in_ranges_from_the_fermi_level": {"−1.5 to 0 eV": 0.7, "−0.3 to 0 eV": 0.79, "0 to 0.3 eV": 0.81, "0 to 1.5 eV": 1.15}, "shares_at_the_fermi_level_percent": {"Ti 3d": 35, "Hf 5d": 22, "Ni 3d": 20, "Co 3d": 9, "the rest": 15}, "states_at_the_fermi_level_per_eV_per_atom_of_its_element": {"Hf 5d": 0.67, "Ti 3d": 1.06, "Co 3d": 0.27, "Ni 3d": 0.6}}, "ground_state": {"method": "r²SCAN", "program": "our DFT code", "energy_above_hull_meV_per_atom": 112, "magnetic_order": "ferrimagnetic"}, "notes_on_the_results": {"notes": ["Within 1.5 eV of the Fermi level the density of states, per eV and atom and averaged over about 0.1 eV, is highest (1.63) at +1.40 eV. Within 1.5 eV of the Fermi level it is lowest (0.43) at −1.05 eV."]}, "run_times": {"this_property": ["Our DFT code, r²SCAN single point with density of states (4 atoms, 10×10×10 k-mesh, 18×18×18 k-mesh for the density of states, spin-polarised): 84 s on 4 vCPUs (Intel Xeon)."]}}